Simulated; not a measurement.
{"formula": "PuSi2", "space_group": "P6/mmm", "property": "electric field gradients and quadrupole couplings", "method": {"name": "r²SCAN", "program": "dft", "known_error": "In our tests on 74 crystals, none a known magnet or with a U, 83 quadrupole couplings lay typically 10% from the measured ones, but small ones can be far off, and in four salts with nearly degenerate d orbitals Fe's Mössbauer splittings were mostly 1.6 to 3 times too large."}, "notes": ["The gradients are for atoms at rest. Vzz is the tensor's principal value of largest size.", "Spin–orbit coupling is left out, which can move the gradients at and beside Pu. In our tests it moved some heavy elements' by next to nothing, and Bi's in Bi₂Se₃ by over half.", "The gradients are those of the magnetic state, whose order, uneven filling of the orbitals or slight distortion can give a site a gradient or an asymmetry that the structure's symmetry forbids. Where it makes a site's atoms differ, the largest is given.", "The remaining notes are on the crystal's structure and ground state.", "A partly filled 5f shell has several states in r²SCAN, and a calculation can end in one that is up to 0.1 eV per atom above the lowest, with another gap and another ranking of the magnetic orders. In our tests, r²SCAN's volumes for metals with moments on plutonium ran from 6% too small to 10% too large.", "The ground state's moments on plutonium are the spins alone, without the orbital moments that spin–orbit coupling brings. The real moments on plutonium, and their order, may be quite different, and in many such metals they vanish.", "DFT can miss strong correlation in the 5f bands of plutonium, so the real states at the Fermi level may be quite different.", "r²SCAN can give a metal moments that are too large, or that the real one lacks, and can choose the wrong order."], "caution": "Some of these results are doubtful; see the notes after them.", "structure": {"cell": {"a": 4.022, "c": 4.021}, "sites": [["Pu", "1a", 0, 0, 0], ["Si", "2d", "1/3", "2/3", 0.5]], "relaxed_in": "r²SCAN", "starting_structure": "a calculated one from the Materials Project"}, "values": {"sites": {"Pu": {"Vzz_1e21_V_per_m2": null}, "Si": {"Vzz_1e21_V_per_m2": -2.05, "asymmetry": 0.1, "Vzz_axis": "along c"}}}, "ground_state": {"method": "r²SCAN", "program": "dft", "energy_above_hull_meV_per_atom": 0, "magnetic_order": "antiferromagnetic", "kind_of_order_is_decided_in_this_method": false}, "notes_on_the_results": {"notes": ["In 10²¹ V/m², Vzz comes out as +12.9 (asymmetry 0.93) at Pu. That isn't given as a value, since the f shell may be partly filled, and this calculation can't be relied on for which of its orbitals are filled.", "By Löwdin's projections, Si's p orbital along the axis of Vzz holds 1.02 electrons, and the two across it 0.87 each on average. These counts move charge from anions to cations, so they compare only between sites with like neighbours, and to about 0.03 electron. In our tests an imbalance of under 0.2 electron followed the gradient poorly.", "Where the asymmetry is near 1, Vzz's sign and axis say little.", "The remaining notes are on the crystal's structure and ground state.", "In its magnetic order, a distortion strains the crystal by up to 0.3%, which is averaged out in the structure that is given.", "Spin–orbit coupling takes the ground state's density of states at the Fermi level from 0.42 to 0.52 per eV per atom.", "Its orders lie further apart than couplings of spins could put them, mostly by their fillings of the 5f orbitals, so the order is in doubt."]}, "run_times": {"this_property": ["r²SCAN single point with electric field gradients, 2 runs (6 atoms, spin-polarised): 22 s (1,680 k-points) and 45 s (3,468 k-points) on 16 vCPUs (AMD EPYC).", "r²SCAN single point (6 atoms, 720 k-points, spin-polarised): 37 s on 4 vCPUs (AMD EPYC).", "Together these used 20 vCPU-minutes."]}}